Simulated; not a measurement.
{"formula": "RbErZnS3", "space_group": "Cmcm", "property": "effective masses", "method": {"name": "r²SCAN+rVV10 without spin–orbit coupling or phonons, as the bare bands' conductivity masses, averaged over each edge's carriers at 300 K", "program": "Our DFT code and BoltzTraP2 26.3.1", "known_error": "We have no test with 4f electrons in the core, and in our tests against HSE06 with spin–orbit coupling, r²SCAN's mean masses were 8% off for the electrons of 12 semiconductors and 13% off for the holes of nine, which were mostly too light."}, "notes": ["A carrier's mass is the harmonic mean over directions.", "The distance to the next band is the least at one k-point, among the states within 0.1 eV of the edge.", "Real 4f levels, which are left out, can lie within the gap, and then take the place of a band edge.", "Coordinates of k are in the reciprocal axes of the conventional cell.", "The remaining notes are on the crystal's structure and ground state.", "Er is calculated as trivalent, with its 4f electrons held in the core, so their moment and levels are left out. Its PAW file is pslibrary's, regenerated with an added f projector that was set by agreement with VASP.", "The gap in r²SCAN+rVV10 is usually too narrow, but the 4f levels that are left out, above all Pr's and Tb's, can really lie inside a wide gap, and make the real one narrower still."], "structure": {"cell": {"a": 3.939, "b": 14.511, "c": 10.389}, "sites": [["Rb", "4c", 0, 0.2591, 0.25], ["Er", "4a", 0, 0, 0], ["Zn", "4c", 0, 0.5405, 0.25], ["S", "4c", 0, 0.9441, 0.25], ["S", "8f", 0, 0.379, 0.5601]], "relaxed_in": "r²SCAN+rVV10", "starting_structure": "a calculated one, made by putting other elements into a structure from the Materials Project or the Crystallography Open Database and relaxing it with the learned potential PET-OMat"}, "values": {"electron_mass_mₑ": 0.62, "electron_masses_by_direction_mₑ": {"along a": 0.3, "along c": 1.4, "along b": 1.4}, "electron_density_of_states_mass_mₑ": 0.8, "effective_density_of_conduction_states_at_300_K_per_cm3": 1.8e+19, "conduction_bottom_at": "zone-boundary point k = (0, 1, 0)", "distance_to_the_next_conduction_band_eV": 0.31, "hole_mass_mₑ": 0.84, "hole_masses_by_direction_mₑ": {"along a": 0.33, "along c": 2.9, "along b": 4.6}, "hole_density_of_states_mass_mₑ": 1.4, "effective_density_of_valence_states_at_300_K_per_cm3": 4.4e+19, "valence_top_at": "Γ", "distance_to_the_next_valence_band_eV": 0.02}, "ground_state": {"method": "r²SCAN+rVV10", "program": "our DFT code", "energy_above_hull_meV_per_atom": 2, "magnetic_order_without_4f_moments": "none"}, "run_times": {"this_property": ["Our DFT code, r²SCAN+rVV10 single point with band energies, 6 runs (12 atoms, 48 k-points): from 8 s (bands at 48 k-points) to 25 s (bands at 187 k-points) on 16 vCPUs, summing to 1.7 min.", "BoltzTraP2, band interpolation and Boltzmann transport (12 atoms, 6 bands, 715 irreducible k-points): 16 s on 4 vCPUs (Intel Xeon).", "Together these used 28 vCPU-minutes."]}}